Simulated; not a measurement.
{"formula": "La4Bi2SbP", "space_group": "P2/m", "property": "relaxed structure and formation energy", "method": {"name": "r²SCAN+rVV10", "program": "dft"}, "notes": ["A learned potential took the relaxation's first steps, and DFT finished it. No distortion of lower symmetry was looked for, except any that an order of spins or orbitals brings, so the crystal may be unstable against one.", "The values with spin–orbit coupling rest on a further run, with no atom moved. All the others leave it out.", "The hull is built from a list of measured and predicted phases of these elements, in the same method. Most of those were relaxed by a learned potential and then loosely by DFT, which in a few left the potential's cell as it was.", "Without spin–orbit coupling, which lowers free atoms of Tl, Pb, Bi and Po, the cohesive energy is too high.", "The states at the Fermi level are averaged over about 0.1 eV.", "A label such as La1 counts that element's sites, in the structure's order.", "Our list of phases has no other structure of this formula, so none was compared."], "structure": {"cell": {"a": 7.909, "b": 4.552, "c": 7.927, "beta": 109.32}, "sites": [["La", "2m", 0.2561, 0, 0.7385], ["La", "2n", 0.2651, 0.5, 0.2677], ["Bi", "1a", 0, 0, 0], ["Bi", "1e", 0.5, 0.5, 0], ["Sb", "1f", 0, 0.5, 0.5], ["P", "1g", 0.5, 0, 0.5]], "relaxed_in": "r²SCAN+rVV10", "before_relaxation": {"source": "a calculated one from the Alexandria database", "space_group": "P2/m", "cell": {"a": 7.929, "b": 4.562, "c": 7.957, "beta": 109.25}, "sites": [["La", "2m", 0.2567, 0, 0.737], ["La", "2n", 0.2664, 0.5, 0.2696], ["Bi", "1a", 0, 0, 0], ["Bi", "1e", 0.5, 0.5, 0], ["Sb", "1f", 0, 0.5, 0.5], ["P", "1g", 0.5, 0, 0.5]]}}, "values": {"formation_energy_eV_per_atom": -1.447, "energy_above_hull_meV_per_atom": 41, "cohesive_energy_eV_per_atom": 4.99, "band_gap_eV": 0.0, "states_at_fermi_level_per_eV_per_atom": 0.09, "unenhanced_sommerfeld_coefficient_mJ_per_K2_per_mol_of_atoms": 0.21, "density_g_per_cm3": 6.94, "volume_Å3_per_atom": 33.67, "magnetic_order": "none", "formation_energy_with_spin_orbit_eV_per_atom": -1.448, "band_gap_with_spin_orbit_eV": 0.0, "states_at_fermi_level_with_spin_orbit_per_eV_per_atom": 0.14, "dimensions_of_bonding": 3, "is_polar": false, "nearest_neighbours_Å": {"La–P": 3.12, "La–Sb": 3.21, "La–Bi": 3.25}, "neighbours": {"La1": "1 P at 3.12 Å, 2 Sb at 3.21 Å and 3 Bi (2 at 3.25 and 1 at 3.34 Å)", "La2": "2 P at 3.12 Å, 1 Sb at 3.22 Å and 3 Bi (1 at 3.25 and 2 at 3.34 Å)", "Bi1": "6 La at 3.34 Å [octahedron, angles 86 to 94°]", "Bi2": "6 La at 3.25 Å [octahedron, angles 86 to 94°]", "Sb": "6 La (4 at 3.21 and 2 at 3.22 Å) [octahedron, angles 86 to 94°]", "P": "6 La at 3.12 Å [PLa₆ octahedron, angles 86 to 94°]"}, "lowest_mixture_of_other_formulas": [{"formula": "LaBi", "space_group": "Fm-3m", "share_of_atoms": 0.5, "formation_energy_eV_per_atom": -1.305, "structure_is_from": "the Materials Project"}, {"formula": "LaP", "space_group": "Fm-3m", "share_of_atoms": 0.25, "formation_energy_eV_per_atom": -1.819, "structure_is_from": "the Materials Project"}, {"formula": "LaSb", "space_group": "Fm-3m", "share_of_atoms": 0.25, "formation_energy_eV_per_atom": -1.52, "structure_is_from": "the Materials Project"}], "energy_above_that_mixture_meV_per_atom": 41}, "notes_on_the_results": {"notes": ["The formation energy is relative to double hcp La, rhombohedral Bi, rhombohedral Sb and black P (measured enthalpies usually start from red P or else from white P, which lies higher).", "No lower state came from starting with parallel spins.", "It has no gap, as the valence and conduction bands overlap, by at least 0.31 eV.", "With spin–orbit coupling it has no gap, as the valence and conduction bands overlap by at least 0.48 eV. Without it there is none, as they overlap by at least 0.31 eV. The two overlaps come from different k-points, so a change in them needn't all be the coupling's."], "on_the_method": {"known_error": "On compounds with a large volume per atom in our tests, it missed measured formation enthalpies by 0.06 eV per atom and volumes by 1.7% on average. Its competing phases and elements may have used any of our builds. Put on one zero, their energies agreed within 0.13 meV per atom in nine of ten, but about one magnetic run in fifty ended in another state."}}, "run_times": {"relaxation_and_ground_state": ["The learned potential PET-MAD, first guess at the structure, which DFT may not use (8 atoms): 13 s on 4 vCPUs (AMD EPYC).", "r²SCAN+rVV10 single point, 2 runs (8 atoms): 14 s (120 k-points, light settings) and 16 s (32 k-points, spin-polarised) on 4 vCPUs (AMD EPYC).", "r²SCAN+rVV10 single point, 3 runs (8 atoms): from 7 s (120 k-points, spin-polarised, light settings) to 14 s (336 k-points) on 16 vCPUs (AMD EPYC), summing to 31 s.", "r²SCAN+rVV10 relaxation (8 atoms, 128 k-points, 5 steps): 13 s on 16 vCPUs (AMD EPYC).", "r²SCAN+rVV10 single point with band energies, 3 runs (8 atoms, 168 k-points): from 9 s (bands at 18 k-points) to 12 s (bands at 261 k-points) on 16 vCPUs (AMD EPYC), summing to 30 s.", "r²SCAN+rVV10 single point with density of states (8 atoms, 80 k-points, 640-point k-mesh for the density of states): 12 s on 16 vCPUs (AMD EPYC).", "r²SCAN+rVV10+SOC single point with density of states (8 atoms, 80 k-points, 640-point k-mesh for the density of states): 51 s on 16 vCPUs (AMD EPYC).", "r²SCAN+rVV10+SOC single point with band energies (8 atoms, 80 k-points, bands at 12 k-points): 17 s on 16 vCPUs (AMD EPYC).", "Together these used 44 vCPU-minutes."]}}